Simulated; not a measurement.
{"film": "Ni2Al3", "face": "Ni₂Al₃(10-11)", "precursor": "NiCl2", "co_reactants": ["Al(C2H5)3"], "about": "A calculated cycle of thermal atomic layer deposition (ALD), in growth on one face of the film itself, so it says nothing of nucleation on another material. Its values are calculated, and use a measurement only where they say so. The precursor and the process may never have been tried, and volatility wasn't calculated. * marks an adsorbed species, (g) a gas and (s) a solid. Formulas show which atoms are joined, and no multiple bonds.", "caveat": "In rev-vdW-DF2's tests of this slab with Cl, CO and an adatom, a finer k-mesh than the energies' moved an energy of adsorption by up to 0.01 eV (0.9%), a wider cell (where the site was the same) by 0.01 eV (0.9%), and more held layers by 0.04 eV (2.9%), where the percentages are of those energies' mean size.", "series": ["Thermal ALD on Ni₂Al₃(10-11) with Al(C2H5)3, in which the metal's precursor changes", "Thermal ALD on Ni₂Al₃(10-11) from NiCl2, in which the co-reactant changes", "Thermal ALD from NiCl2 and Al(C2H5)3, in which the film or its face changes"], "conditions": "NiCl2 at 10 Pa for 2 s, then Al(C2H5)3 at 100 Pa for 10 s, each followed by 5 s in vacuum. Single NiCl2 units are in equilibrium with larger molecules, which are taken to land as such units with no barrier. Single Al(C2H5)3 units are in equilibrium with larger molecules, which are taken to land as such units with no barrier.", "method": {"slab": "The slab was cut from the crystal at rev-vdW-DF2's lattice (a = 4.023, c = 4.895 Å), and is 8.5 Å thick, with its lowest 56% of atoms held and Al outermost. In rev-vdW-DF2 it had the lowest surface energy of 27 endings of 9 low-index faces that aren't polar, each in its smallest cell, at chemical potentials midway between those of the film's equilibria with its two neighbouring solids.", "dft": "Plane-wave PAW DFT in our DFT code. Each adsorbed fragment and each step was calculated alone on a slab about 11 to 14 Å wide. Learned potentials proposed poses and paths, and rev-vdW-DF2 gave the structures and the adsorbates' harmonic vibrations. r²SCAN+rVV10, optB88-vdW and RPBE are single points on those. optB88-vdW is close kin to rev-vdW-DF2, so their agreement shows little. RPBE has no dispersion, and can leave a molecule unbound on those structures, which acts as a false barrier to its landing, so its kinetics means little for bulky precursors.", "network": "The steps were listed by rule: the loss of each ligand, the scissions of small fragments, chosen transfers of H and of ligands, and the ways to volatile products. A step outside that list may be faster. A metal complex or silane that any of our cycles doses is taken only in the pose in which it lands, even where a step makes it on the face. Some have a form that is lower by 0.2 to about 2 eV, so such a step can be far too slow. No step here joins C* to C2*, which can matter. The co-reactant by itself runs on all this cycle's steps, which depend on the precursor's ligands, so its own deposit, and whether growth counts as self-limited, can differ greatly between cycles on one face.", "rates": "Harmonic transition-state theory, on the adsorbates' own modes less a saddle's lowest, with those under 50 cm⁻¹ raised to that, and ideal gases with their full entropy. There's no tunnelling, and equivalent paths count once. Diffusion and a molecule's landing in its adsorbed state are assumed to have no barrier. An atom joins or leaves a solid, with no barrier, as a bare adatom. On a flat face a lone one usually lies well above the solid, so the last ligand may leave more easily at a real step or island. A metal atom can also do so with one of the face's O, as at a kink, and in a further run with one halogen. Either can give etching, which may or may not be real. Where DFT's layers of a compound film's own elements, or of Al or Zn, gather into islands, atoms also pass straight between those and the solids, which can speed etching as well as growth, though a step's values are a lone adatom's. Other atoms first have to leave theirs.", "simulation": "Our own mean-field rate equations, with 15 sites a nm² and nothing fitted to measurements, ran from the clean face for up to 100 cycles. Residues can go on building up for thousands, so even a growth that isn't marked as still changing may later fall, or stop. By-products never return, one with a metal, Si or B but no C or H leaves no faster than its vapour pressure in that functional allows (where it isn't also a reactant, and the calculated solids and 100 Pa of O2 can make it up; RPBE's is often many powers of ten above the others', and can give false etching), and the face keeps its structure. In a cycle, residues stay on top and block the face, and a solid that their chemical potentials favour is only noted. The precursor was also run by itself, on the steps that all its cycles on this face share, and once more with its metal's carbides, nitrides, oxides and phosphides free to grow and one atomic layer of the film within reach. Any carbon of its own can also become graphite, with no barrier, in a third such run, and in no other. In those three its own O, and its N except on a nitride, are crowded as its other fragments are. No other solid has a surface of its own, so the model can miss the growth of an oxide that ends a real window. The cycles ended sooner only where they repeated exactly, or were very slow to integrate. Any others are marked as still changing if their deposit varied by over 5% plus 0.005 atoms a nm² in the last 30, unless they swing. A swing's mean can depend on the time steps. The metal and each calculated compound of the film's two elements can grow, with no barrier to nucleation or to mixing, though a bare metal atom reaches a compound only through its pure solid, and one atomic layer of the earlier film can react in each cycle, or in the whole of a reactant's run by itself. Many windows rest on that depth. Bare foreign adatoms that are under 1e-20 a site name no solid, unless the face also holds islands of them, or bare carbon chains.", "crowding": "A fragment's binding weakens as in DFT's layers of it, or of one with the same two or more atoms other than H, and steeply beyond the densest, which a small cell can make too sharp for a large ligand. Any other, and NH3, is raised by the layer's spreading pressure times its van der Waals footprint, and if it's volatile by at most its binding. Any attraction in DFT's layers is left out, unless single atoms gather into islands. A gas with a calculated vapour pressure counts as volatile above 1e-4 Pa, a sharp switch that can itself start or stop the growth. Only this cycle's own layers lend their curves, so another cycle on this face may crowd the same fragment differently. A molecule that may lie on top of the layer takes almost no room, so one that evaporates slowly can pile up past a layer. A metal complex's saddle is raised as its reactants are, and any other by the mean of its two sides. There are no hydrogen bonds between unlike species, so NH3 and H2O are hindered too much. In 5678 of our rev-vdW-DF2 calculations of a fragment or a saddle in a layer of another, made after this rule was chosen, the mean rise was 0.52 eV, and 0.80 eV by this rule, whose mean error was 0.50 eV (77% of the rises' mean size). 40% of those layers were of O, CO, Cl or F, and 75% on pure metals. A full layer can jam, since a step's products need their whole size in it, which can give a false lack of growth. Growth can be very sensitive to those sizes: making one residue 7% smaller cut one cycle's a hundredfold, and giving fragments that differ only in H their own sizes, in place of one, moved some onsets by over 200 K, in several functionals alike. The model also assumes that H crowds only H, that bare metal atoms crowd only each other, that a co-reactant's own O, N, halogen, Si, B, Al or Zn species crowd only each other (but for O beside a halide or oxide precursor), and that all the rest crowd each other. In DFT's layers those groups do crowd each other. The assumption stands in for a real layer's defects and for reactions on top of it, so the groups' amounts can add up to more than a real face holds. One further run has a single group."}, "checks_against_measurements": ["This model missed our pass mark against published processes (70% of each outcome right, and temperatures within 50 K, better than guessing their median and 75% in order). So did an earlier version, whose cases guided its changes. It ran at its own doses, on flat faces, and is fitted to no case, but wasn't built blind to any. Growth counted, self-limited or not, at any temperature that the paper tried, unless one foreign solid stayed favoured. The figures are rev-vdW-DF2's. Its new cases are too few for a pass. Of 6 processes that grew the metal, it grew it in 3, but all of those are just old cases with one more dose. In 6 that grew an oxide or a nitride, it grew no metal, but nothing else either. For 7 precursors, its temperatures of decomposition were a mean 219 K from the published ones (42% of the absolute temperature; +162 K with its sign), or 120 K (23%; +40 K) if their carbon can become graphite, against 85 K for guessing their median. Many of the published ones are only upper bounds, and one is disputed. On the old cases, which are no test of the changes, it grew the metal in 19 of the 24 that did (RPBE in 4, and rev-vdW-DF2 in 2 if every adsorbate crowds every other), and wrongly in 3 of the 11 that didn't. It was off by 78 K (16%; +58 K) in 18 lowest reported temperatures of growth, against 47 K for guessing, and by 267 K (50%; +255 K) in 8 of decomposition, or 126 K (24%; +37 K) with graphite, against 86 K. Temperatures outside 50 to 650 °C count as those ends, and without graphite 9 of the 15 precursors didn't decompose below 650 °C. Most of the processes that grew the metal burn the ligands of Ru, Rh or Ir, and none confirms the model's growth from a chloride, or of a silicide or an aluminide.", "The model also missed our pass mark on published processes for Co, Cu, Ni, Pt, W and four nitrides, with no silicide or aluminide among them. They were listed beforehand, but the model was then changed after runs on closely related cycles, and a few weren't calculated. In rev-vdW-DF2 it grew the metal in 13 of 15 that did (7 if every adsorbate crowds every other, and 4 in RPBE), though two of those were only a Cu precursor's own decomposition. The count stayed at 13 until more of nitrogen's steps were added, which made it 14, but that came after these results had been seen, so the gain is no test. It grew the metal in just 2 of 12 more that had been set aside as poorer tests. It grew a conducting nitride in 2 of 10 that did, and only from 450 °C. Of 28 that gave an oxide, another nitride or nothing, it wrongly grew the conductor in 11 (4 with that crowding), and nothing in 14. With O₂ or O₃ as the only co-reactant, all 12 processes of Co, Cu, Ni and W really gave oxides, but it gave the metal in 7. It was off by a mean 122 K (23% of the absolute temperature; +89 K with its sign) in 11 lowest reported temperatures of growth, most of all on the nitrides, against 79 K for guessing their median. In 11 temperatures of decomposition, many only bounds and none on Cu or Ni, it was off by 264 K (51%; +264 K), or 135 K (26%; +84 K) with graphite, against 66 K. Those figures count as 650 °C the 2 that didn't grow below that, and the 7 that didn't decompose (1 with graphite).", "Against the tabulated enthalpies of 26 whole reactions of 12 precursors (halides, carbonyls and RuO₄), for each molecule of precursor, the mean absolute error was 1.57 eV (47% of the mean size) in rev-vdW-DF2, 1.59 (47%) in r²SCAN+rVV10, 1.94 (57%) in optB88-vdW and 1.76 (52%) in RPBE. Every one was too far uphill in every method, so the methods' spread doesn't show this error. VASP repeated three of them in all but RPBE, and was a further 0.05 to 0.36 eV uphill (2% to 13% of the error). In rev-vdW-DF2, 93 differences between them of over 0.3 eV (5.1 on average) were 15% off, and 95% had the right sign. So rev-vdW-DF2 missed our pass mark (0.5 eV and 15%). For 3 that burn two precursors' ligands, the mean absolute error was 5.53 eV (8.9% of the mean size) in rev-vdW-DF2, 4.46 (7.1%) in r²SCAN+rVV10, 5.67 (9.1%) in optB88-vdW and 4.88 (7.8%) in RPBE. So rev-vdW-DF2 missed our pass mark (the same).", "Against 15 barriers of small molecules on Ru, Rh, Ir and NiAl, derived from measurements (three are those of functionals that match molecular beams, one of them RPBE), the mean absolute error was 0.41 eV (46% of the mean size) in rev-vdW-DF2, 0.50 (55%) in r²SCAN+rVV10, 0.35 (39%) in optB88-vdW and 0.16 (18%) in RPBE. On average rev-vdW-DF2 put the 7 from the gas 0.56 eV (77%) too low, the 5 splittings on the surface 0.29 eV (31%) too low and the 3 recombinations 0.28 eV (22%) too high. In rev-vdW-DF2, 29 differences between them of over 0.2 eV (0.87 on average) were 58% off, and 86% had the right sign. So rev-vdW-DF2 missed our pass mark (0.2 eV and 25%, with differences under 50% off and 85% right in sign). RPBE met it. Trends between faces are barely tested. No measured case had a halogen, a precursor or a large ligand, or was on Mo or a silicide.", "Against 9 binding energies of H, O and small molecules on Ru, Rh and Ir, derived from measurements, the mean absolute error was 0.33 eV (29% of the mean size) in rev-vdW-DF2, 0.49 (43%) in r²SCAN+rVV10, 0.33 (29%) in optB88-vdW and 0.29 (25%) in RPBE. In rev-vdW-DF2, all of them were too strong. RPBE's error is mostly that of NH₃ and two alkanes, which it binds too weakly or not at all. In rev-vdW-DF2, 7 differences between them of over 0.2 eV (0.61 on average) were 25% off, and 100% had the right sign. So rev-vdW-DF2 missed our pass mark (0.2 eV and 25%, with differences under 50% off and 85% right in sign). Trends between faces are barely tested. No measured case had a halogen, a precursor or a large ligand, or was on Mo or a compound."], "this_network": {"fragments": 37, "steps": {"with a saddle": 53, "with no saddle on their lowest proposed path": 1, "with an estimated top": 2, "dropped, since a fragment of theirs falls apart by itself": 2}, "layers": 11}, "how_steps_are_given": "Each functional's list is the reaction energy and the barrier (electronic, in eV), and log10 of the rate constant per second at 200, 300 and 400 °C. All are for the bare face, and count from reactants that lie apart, so crowding changes them. A rate is the constant times each reactant's coverage, and a landing's is for one site at its dose's pressure. The bonds and the prefactor are rev-vdW-DF2's, and the prefactor goes with the electronic barrier at 300 °C. The lists of fastest steps rank only scissions, chosen transfers and desorption, and not additions or most other reverse steps, which may be faster.", "cycle": {"simulation": "rev-vdW-DF2's at 175 °C", "outcome": "growth; a dose converts or removes nearly all of the main solid within reach, so the amounts may depend on that assumed depth; the deposit rises steeply with a longer dose of Al(C2H5)3, to several layers", "its last cycle's balance for each Ni atom, to two figures, without traces but with side reactions, which an endless supply of gas can make huge": "3.5 Al(C2H5)3(g) + 0.47 [NiCl2]2(g) + 0.061 NiCl2(g) → 0.33 Ni2Al3(s) + 0.33 NiAl3(s) + 1.2 Al(C2H5)2Cl(g) + 0.12 Al(C2H5)Cl2(g) + 0.17 AlCl3(g) + 7.8 C2H4(g) + 0.13 C2H6(g) + 0.094 C2H2(g) + 4 H2(g)", "route": "One closed route along that cycle's net flows, for one unit of Ni2Al3. Others run beside it, so its net reaction needn't be the balance.", "net": {"reaction": "7 Al(C2H5)3(g) + [NiCl2]2(g) → Ni2Al3(s) + 4 Al(C2H5)2Cl(g) + 13 C2H4(g) + 13/2 H2(g)", "electronic energy, and free energy at 200, 300 and 400 °C with each gas at 1 bar, in eV": {"rev-vdW-DF2": [1.78, -9.09, -10.98, -12.86], "r²SCAN+rVV10": [3.71, -7.16, -9.05, -10.93], "optB88-vdW": [1.99, -8.88, -10.77, -12.65], "RPBE": [1.13, -9.74, -11.63, -13.51]}, "agreement": "The functionals agree on the sign at 300 °C, where they differ by up to 2.58 eV, or 24% of its mean size.", "by_other_methods": {"about": "Enthalpy at 298 K, partly from measurement. The gases and the solid's free atoms are in each method, in Gaussians, with rev-vdW-DF2's vibrations. The atoms condense by their elements' measured enthalpies of sublimation (CRC Handbook, 2000), and a compound forms from its elements in rev-vdW-DF2. It has no spin–orbit coupling, whose lowering of a heavy atom would put deposition further downhill. No rate or simulation uses it. Against the tabulated enthalpies of 12 reductions of gaseous halides and oxides by H₂, the mean absolute error was 0.46 eV (20% of the mean size) in ωB97M-V, 0.55 (23%) in ωB97M(2) and 0.35 (15%) in CCSD(T). So ωB97M-V missed our pass mark (0.5 eV and 15%). On the 26 reactions by which the slabs' methods were checked, the mean absolute error was 0.72 eV (21% of the mean size) in ωB97M-V, 0.85 (25%) in ωB97M(2) and 0.32 (9.4%) in CCSD(T). On the 3 that burn ligands, the mean absolute error was 1.68 eV (2.7% of the mean size) in ωB97M-V, 1.68 (2.7%) in ωB97M(2) and 0.32 (2.1%) in CCSD(T) (on the 1 that gave a value). No scored case had Rh or Ir. The double hybrid ωB97M(2) can break down on Ni and Co complexes: it gives 4.0 eV for Ni(CO)4 → Ni + 4 CO, over twice CCSD(T)'s 1.9. No scored case had Co.", "enthalpy_at_25_°C_eV": {"ωB97M-V": 1.76, "ωB97M(2)": 2.08}}}, "doses": [{"dose": "NiCl2", "sum": "[NiCl2]2(g) → 2 NiCl2*", "steps": [{"step": "[NiCl2]2(g) → 2 NiCl2*", "rev-vdW-DF2": [-9.94, 0.0, 3.5, 2.4, 1.1], "r²SCAN+rVV10": [0.0], "optB88-vdW": [-10.05, 0.0, 3.4, 2.2, 0.9], "RPBE": [-8.45, 0.0, 0.0, -1.1, -2.0]}]}, {"dose": "Al(C2H5)3", "sum": "7 Al(C2H5)3(g) + 2 NiCl2* → Ni2Al3(s) + 4 Al(C2H5)2Cl(g) + 13 C2H4(g) + 13/2 H2(g)", "steps": [{"step": "Al(C2H5)3(g) → Al(C2H5)2* + C2H5*", "times": "7", "note": "No minimum was found for Al(C2H5)3*, whose pieces stand for it.", "rev-vdW-DF2": [-2.13, 0.0, 4.9, 4.8, 4.8], "r²SCAN+rVV10": [-2.35, 0.0, 4.9, 4.8, 4.8], "optB88-vdW": [-2.16, 0.0, 4.9, 4.8, 4.8], "RPBE": [-1.03, 0.0, 4.9, 4.8, 4.8]}, {"step": "Al(C2H5)2* → Al(C2H5)* + C2H5*", "times": "7", "rev-vdW-DF2": [-0.64, 0.02, 12.1, 12.2, 12.2], "r²SCAN+rVV10": [-0.6, 0.07, 11.6, 11.7, 11.8], "optB88-vdW": [-0.69, 0.0, 12.3, 12.3, 12.3], "RPBE": [-0.8, 0.0, 12.4, 12.4, 12.4], "bonds_at_the_saddle": "Al–C 2.49 Å", "log10_prefactor": 12.3}, {"step": "Al(C2H5)* → Al* + C2H5*", "times": "3", "rev-vdW-DF2": [-0.3, 0.7, 5.5, 6.7, 7.6], "r²SCAN+rVV10": [-0.27, 0.79, 4.5, 6.0, 7.0], "optB88-vdW": [-0.3, 0.75, 5.0, 6.3, 7.3], "RPBE": [-0.11, 0.97, 4.5, 5.7], "bonds_at_the_saddle": "Al–C 2.43 Å", "log10_prefactor": 12.9}, {"step": "NiCl2* → NiCl* + Cl*", "times": "2", "rev-vdW-DF2": [-0.26, 0.12, 11.2, 11.5, 11.6], "r²SCAN+rVV10": [-0.16, 0.2, 10.4, 10.8, 11.0], "optB88-vdW": [-0.26, 0.1, 11.4, 11.6, 11.7], "RPBE": [-0.29, 0.12, 11.3, 11.5, 11.6], "bonds_at_the_saddle": "Ni–Cl 2.96 Å", "log10_prefactor": 12.5}, {"step": "C2H5* → C2H4* + H*", "times": "13", "rev-vdW-DF2": [-0.2, 1.25, 0.9, 3.0, 4.5], "r²SCAN+rVV10": [-0.19, 1.35, -0.2, 2.1, 3.7], "optB88-vdW": [-0.26, 1.23, 1.1, 3.2, 4.6], "RPBE": [-0.14, 1.29, 0.4, 2.6, 4.2], "bonds_at_the_saddle": "C–H 2.02 Å", "log10_prefactor": 14.0}, {"step": "C2H4* → C2H4(g)", "times": "13", "rev-vdW-DF2": [1.66, 1.66, -0.6, 2.4, 4.4], "r²SCAN+rVV10": [1.77, 1.77, -1.8], "optB88-vdW": [1.71, 1.71, -1.1, 2.0, 4.1], "RPBE": [1.17, 1.17, 4.6, 6.7, 8.1], "log10_prefactor": 16.9}, {"step": "NiCl* → Ni* + Cl*", "times": "2", "rev-vdW-DF2": [0.13, 0.33, 9.1, 9.7, 10.1], "r²SCAN+rVV10": [0.29, 0.45, 7.8, 8.6, 9.2], "optB88-vdW": [0.11, 0.31, 9.3, 9.8, 10.3], "RPBE": [0.12, 0.35, 8.9, 9.5, 10.0], "bonds_at_the_saddle": "Ni–Cl 3.02 Å", "log10_prefactor": 12.6}, {"step": "Al(C2H5)* + Cl* → Al(C2H5)Cl*", "times": "4", "rev-vdW-DF2": [0.45, 0.49, 7.1, 8.0, 8.6], "r²SCAN+rVV10": [0.48, 0.55, 6.4, 7.5, 8.2], "optB88-vdW": [0.46, 0.49, 7.1, 8.0, 8.6], "RPBE": [0.55, 0.55, 6.4, 7.5, 8.2], "bonds_at_the_saddle": "Al–Cl 2.77 Å", "log10_prefactor": 12.3}, {"step": "Al(C2H5)Cl* + C2H5* → Al(C2H5)2Cl*", "times": "4", "rev-vdW-DF2": [0.35, 0.54, 6.1, 7.1, 7.8], "r²SCAN+rVV10": [0.43, 0.59, 5.6, 6.7, 7.4], "optB88-vdW": [0.28, 0.53, 6.2, 7.2, 7.9], "RPBE": [0.41, 0.64, 5.0, 6.2, 7.0], "bonds_at_the_saddle": "Al–C 2.62 Å", "log10_prefactor": 11.8}, {"step": "Al(C2H5)2Cl* → Al(C2H5)2Cl(g)", "times": "4", "rev-vdW-DF2": [1.84, 1.84, -1.9, 3.7], "r²SCAN+rVV10": [1.91, 1.91, -2.6, 0.8, 3.2], "optB88-vdW": [1.96, 1.96, -3.1, 0.4, 2.8], "RPBE": [0.88, 0.88, 8.3, 9.8, 10.9], "log10_prefactor": 17.6}, {"step": "2 H* → H2*", "times": "13/2", "rev-vdW-DF2": [0.8, 1.05, 2.4, 4.2, 5.6], "r²SCAN+rVV10": [0.92, 1.19, 0.9, 3.0, 4.5], "optB88-vdW": [0.87, 1.13, 1.5, 3.5, 5.0], "RPBE": [0.73, 1.05, 2.3, 4.2, 5.6], "bonds_at_the_saddle": "H–H 0.92 Å", "log10_prefactor": 13.4}, {"step": "H2* → H2(g)", "times": "13/2", "rev-vdW-DF2": [0.05, 0.05, 11.5, 11.4, 11.3], "r²SCAN+rVV10": [0.05, 0.05, 11.5, 11.4, 11.3], "optB88-vdW": [0.06, 0.06, 11.3, 11.3, 11.2], "RPBE": [-0.01, 0.0, 12.1, 11.9, 11.8], "log10_prefactor": 11.8}, {"step": "Ni* → Ni(s)", "times": "2", "reaction_energy_eV": {"rev-vdW-DF2": 0.06, "r²SCAN+rVV10": -0.2, "optB88-vdW": 0.13, "RPBE": 0.2}}, {"step": "1/3 Ni(s) + Al* → 1/3 NiAl3(s)", "times": "6", "reaction_energy_eV": {"rev-vdW-DF2": -0.47, "r²SCAN+rVV10": -0.54, "optB88-vdW": -0.41, "RPBE": -0.43}}, {"step": "2/3 NiAl3(s) → 1/3 Ni2Al3(s) + Al*", "times": "3", "reaction_energy_eV": {"rev-vdW-DF2": -0.01, "r²SCAN+rVV10": 0.03, "optB88-vdW": -0.1, "RPBE": -0.04}}]}]}, "competing_reactions": {"fastest_steps_of_each_reactant_and_ligand": {"NiCl2*": [{"step": "NiCl2* → NiCl* + Cl*", "values": "as above"}, {"step": "Al(C2H5)2* + NiCl2* → Al(C2H5)2Cl* + NiCl*", "note": "Its top is the highest of several saddles.", "rev-vdW-DF2": [-0.09, 7.1, 8.2, 9.0], "r²SCAN+rVV10": [0.15, 0.79, 4.7, 6.2, 7.3], "optB88-vdW": [-0.2, 0.45, 8.3, 9.2, 9.8], "RPBE": [-0.13, 0.46, 8.3, 9.1, 9.7], "bonds_at_the_saddle": "Ni–Cl 2.35 Å, Al–Cl 3.21 Å", "log10_prefactor": 13.2}, {"step": "NiCl2* + Al* → AlCl* + NiCl*", "note": "Its top is the highest of several saddles.", "rev-vdW-DF2": [0.08, 0.78, 4.4, 5.8, 6.9], "r²SCAN+rVV10": [0.18, 0.93, 2.8, 4.5, 5.8], "optB88-vdW": [0.07, 0.77, 4.5, 5.9, 6.9], "RPBE": [-0.17, 0.84, 3.7, 5.3, 6.4], "bonds_at_the_saddle": "Ni–Cl 2.16 Å, Cl–Al 3.46 Å", "log10_prefactor": 12.7}, {"step": "NiCl2* → NiCl2(g)", "rev-vdW-DF2": [5.51, 5.51, -41.1, -31.1, -24.0], "r²SCAN+rVV10": [5.36, 5.36, -39.6, -29.8, -22.9], "optB88-vdW": [5.55, 5.55, -41.6, -31.4, -24.3], "RPBE": [4.56, 4.56, -31.0, -22.7, -16.9], "log10_prefactor": 17.4}], "C2H5*": [{"step": "C2H5* → C2H4* + H*", "values": "as above"}, {"step": "C2H5* → CH3CH* + H*", "rev-vdW-DF2": [0.01, 1.47, -1.6, 0.9, 2.6], "r²SCAN+rVV10": [0.05, 1.57, -2.6, 0.0, 1.9], "optB88-vdW": [-0.04, 1.52, -2.1, 0.5, 2.3], "RPBE": [0.02, 1.52, -2.1, 0.5, 2.3], "bonds_at_the_saddle": "C–H 1.72 Å", "log10_prefactor": 13.8}, {"step": "C2H5* → CH2* + CH3*", "rev-vdW-DF2": [-0.41, 1.93, -6.6, -3.1, -0.6], "r²SCAN+rVV10": [-0.44, 2.04, -7.7, -4.0], "optB88-vdW": [-0.47, 1.93, -6.5, -3.1, -0.6], "RPBE": [-0.45, 1.94, -6.7, -3.2, -0.7], "bonds_at_the_saddle": "C–C 2.23 Å", "log10_prefactor": 13.9}]}, "the_precursor_alone": {"about": "One dose and purge of the precursor on the clean face at 400 °C, in rev-vdW-DF2's simulation.", "gases_given_off_less_taken_up_per_nm2": {"NiCl2(g)": -31, "Cl2(g)": 16, "AlCl3(g)": 5.8, "[NiCl2]2(g)": -0.11}, "left_on_each_nm2": {"Ni*": 12, "NiCl2*": 3.7, "AlCl3*": 1.8, "Cl*": 0.48}, "doubt": "For its gases to leave at 400 °C, the model's crowding has to weaken their binding: Cl2's by at least 3.7 eV. On a real face they may stay, or react in another way.", "one_of_its_routes": "NiCl2(g) → Ni(s) + Cl2(g)", "steps": [{"step": "NiCl2(g) → NiCl2*", "rev-vdW-DF2": [-5.51, 0.0, 3.4, 3.8, 3.8], "r²SCAN+rVV10": [-5.36, 0.0, 3.2, 3.8, 3.8], "optB88-vdW": [-5.55, 0.0, 3.5, 3.8, 3.8], "RPBE": [-4.56, 0.0, 3.9, 3.8, 3.8]}, {"step": "NiCl2* → NiCl* + Cl*", "values": "as above"}, {"step": "NiCl* → Ni* + Cl*", "values": "as above"}, {"step": "2 Cl* → Cl2(g)", "note": "No minimum was found for Cl2*, whose pieces stand for it.", "rev-vdW-DF2": [5.87, 5.87, -46.6, -35.9, -28.3], "r²SCAN+rVV10": [6.28, 6.28, -51.1, -39.5, -31.5], "optB88-vdW": [5.97, 5.97, -47.7, -36.8, -29.1], "RPBE": [5.38, 5.38, -41.5, -31.6, -24.7], "log10_prefactor": 15.7}, {"step": "Ni* → Ni(s)", "values": "as above"}]}, "by_thermodynamics": {"about": "Each reactant's most favourable overall reaction by itself or with the film, whatever its rate, among the calculated solids and this network's gases, by rev-vdW-DF2's free energy at 300 °C.", "NiCl2": {"reaction": "5/3 Ni2Al3(s) + NiCl2(g) → 2/3 AlCl3(s) + 13/3 NiAl(s)", "electronic energy, and free energy at 200, 300 and 400 °C with each gas at 1 bar, in eV": {"rev-vdW-DF2": [-4.76, -3.83, -3.65, -3.47], "r²SCAN+rVV10": [-4.65, -3.72, -3.53, -3.35], "optB88-vdW": [-4.7, -3.77, -3.58, -3.4], "RPBE": [-3.49, -2.56, -2.38, -2.2]}, "agreement": "The functionals agree on the sign at 300 °C, where they differ by up to 1.27 eV, or 39% of its mean size."}, "Al(C2H5)3": {"reaction": "Al(C2H5)3(g) → 1/4 Al4C3(s) + 3/2 C(s) + 15/4 CH4(g)", "electronic energy, and free energy at 200, 300 and 400 °C with each gas at 1 bar, in eV": {"rev-vdW-DF2": [-2.5, -4.0, -4.27, -4.53], "r²SCAN+rVV10": [-2.67, -4.17, -4.44, -4.7], "optB88-vdW": [-2.47, -3.97, -4.24, -4.5], "RPBE": [-2.22, -3.72, -3.99, -4.25]}, "agreement": "The functionals agree on the sign at 300 °C, where they differ by up to 0.45 eV, or 11% of its mean size."}}, "decomposition_in_the_gas": {"method": "Single points in Gaussian bases in our DFT code, on PBE0-D3(BJ) structures, for the single steps that a search with the learned potential OrbMol-v2 found likeliest. Saddles have transition-state theory's rates, and bonds that break without one a ceiling, from rejoining at every collision. The rates are for 10 Pa of the vapour in 100 Pa of N2, and are forward ones alone, so less is lost where the products rejoin. Surfaces, chains and routes of several steps aren't counted, and can be far faster. Against 5 measured rates of silanes' and aluminium alkyls' eliminations at high pressure, the rates were off by a mean factor of 18.1 in ωB97M-V, 19.8 in PBE0-D3(BJ) and 86.0 in r²SCAN-D4. As free-energy barriers, in ωB97M-V, 8 differences between them of over 0.2 eV (0.68 on average) were 29% off, and 100% had the right sign. So ωB97M-V missed our pass mark (tenfold, with differences under 50% off and 85% right in sign). No transition metal's rate was checked, nor the slowing at low pressure. These rates aren't in the simulation.", "NiCl2": {"fastest_at_400_°C": "NiCl2 → NiCl + Cl", "doubts": ["These are the rates of the route through single NiCl2 alone, and neither the vapour's rate nor a ceiling on it: at 300 °C it's mostly oligomers, which may decompose far faster by themselves."], "log10 of the calculated channels' forward rate per second at 200, 300 and 400 °C": {"ωB97M-V": [-29.8, -21.9, -16.8], "PBE0-D3(BJ)": [-31.4, -23.2, -17.9], "r²SCAN-D4": [-35.1, -26.2, -20.6], "ωB97M(2)": [-28.6, -20.9, -16.0], "CCSD(T)": [-32.5, -24.1, -18.7]}, "notes_on_the_results": {"doubts": ["The splitting of Ni2Cl4 isn't counted as decomposition. In ωB97M-V, under 0.1% of the formula units in 10 Pa are single NiCl2 at 100 °C, and 96.7% at 400 °C. The total lacks their reactions with each other, and the oligomers' own channels."]}}, "Al(C2H5)3": {"fastest_at_400_°C": "Al(C2H5)3 → AlH(C2H5)2 + C2H4", "log10 of the calculated channels' forward rate per second at 200, 300 and 400 °C": {"ωB97M-V": [-1.5, 1.0, 2.8], "PBE0-D3(BJ)": [-0.8, 1.6, 3.3], "r²SCAN-D4": [0.5, 2.6, 4.2], "ωB97M(2)": [-2.0, 0.6, 2.4], "CCSD(T)": [-1.8, 0.8, 2.6]}}}}, "simulated_growth": {"about": "Simulated every 25 °C. Growth is the metal's atoms a nm² in the last cycle, and counts from 0.15. It's unlimited, as in chemical vapour deposition, if it's over 30 or if a dose of the precursor by itself still deposits over a quarter as much after 200 to 1,900 s of it, on the shared steps, which lack any traps or routes that this cycle's add. That deposit may then still be changing, by tenfold or more. What one reactant deposits otherwise is named at about that share, and etching is a net loss of the metal. Such rates assume an endless supply of gas. Self-limited growth needn't be saturated, since the cycle may clear the residues that stop a reactant by itself. A window is where growth is self-limited, the metal's share of the deposit is within 9 at.% of the film's, the precursor doesn't go on depositing with its residues, and no foreign solid is named. One is named only if it's favoured at the end of every dose (in unlimited growth, of the precursor's), among the elements and the incomplete set of compounds, nearly all binary, that were calculated. The face also has to hold over one atom a nm² of each of its foreign elements, even if only in whole ligands, so a solid may be favoured within a window too. Of several, the one that gains most for each of its atoms is named, though another may be more stable. Where the cycles swing, and no solid passes that test in all of them, one that passes it in over half of them is named. Wherever growth passed those tests as self-limited, up to five cycles were also run with the precursor's dose 100 times as long, and likewise with that of any co-reactant with Al or Zn. The precursor's part of a deposit is its metal, and that co-reactant's is all the rest. Unless that part was then under 4.5 atoms a nm², or under 7.5 times the usual growth, whole runs followed with the dose 10 and 100 times as long, and one that swings gives its mean. A rise from one length to the next is steep if each usual dose's length adds over 0.15 atoms a nm², and over a quarter of the usual growth. Growth doesn't count as self-limited where that part passes 45 atoms a nm² (80 for the precursor on a metal, with a co-reactant of Si or B, or with one of Al or Zn where the precursor alone deposits under 0.15) with or after a steep rise, even if it then levels off. Where the hundredfold dose gave under 45, but over 13.5 and over 22.5 times the usual growth, a dose 1,000 times as long was run too, which counts only if its own rise is steep. All those runs start from the clean face, which a longer dose can poison sooner, so a rise can be missed. The amounts are given up to 400 °C, and not for the further runs. All four functionals put every checked deposition from a halide, a carbonyl or RuO4 too far uphill, by about half of its enthalpy's mean size, so a lack of growth, or etching, may be false even where they agree.", "doubt": "For this halide the functionals may err downhill. rev-vdW-DF2's enthalpy of NiCl2(g) → Ni(s) + Cl2(g) at 25 °C is 0.29 eV, 63% under CCSD(T)'s 0.78 (which uses the metal's measured sublimation), and optB88-vdW's is near it. So their growth, above all by the precursor alone, may be false or begin too cold. Any metal from the precursor by itself grows at this compound face's rates, though it would soon cover the face, so such growth may be false. In rev-vdW-DF2 NiCl2's dose is over 10,000 times its vapour pressure at 50 to 275 °C, so it would probably just condense there. The model doesn't let it, so any growth there may be false. In rev-vdW-DF2 at 175 to 400 °C a dose converts or removes nearly all of the main solid in the one layer within reach, so with a deeper reach it might go on.", "rev-vdW-DF2": {"outcomes": {"50 °C": "no growth of Ni2Al3, with solid AlCl3 favoured", "75 to 100 °C": "no growth of Ni2Al3", "125 °C": "no growth of Ni2Al3; the co-reactant by itself, from the clean face, goes on depositing its own metal", "150 °C": "growth; the co-reactant by itself, from the clean face, goes on depositing its own metal", "175 °C": "growth; a dose converts or removes nearly all of the main solid within reach, so the amounts may depend on that assumed depth; the deposit rises steeply with a longer dose of Al(C2H5)3, to several layers", "200 °C": "the cycles deposit an excess of the co-reactant's metal, off the film's composition; a dose converts or removes nearly all of the main solid within reach, so the amounts may depend on that assumed depth", "225 °C": "the cycles deposit an excess of the co-reactant's metal, off the film's composition; a dose converts or removes nearly all of the main solid within reach, so the amounts may depend on that assumed depth; the co-reactant by itself, from the clean face, goes on depositing its own metal", "250 °C": "the cycles deposit an excess of the co-reactant's metal, off the film's composition, with solid Al4C3 favoured; a dose converts or removes nearly all of the main solid within reach, so the amounts may depend on that assumed depth; the co-reactant by itself, from the clean face, goes on depositing its own metal", "275 °C": "the cycles deposit an excess of the co-reactant's metal, off the film's composition, with solid C favoured; a dose converts or removes nearly all of the main solid within reach, so the amounts may depend on that assumed depth; the co-reactant by itself, from the clean face, goes on depositing its own metal", "300 to 650 °C": "unlimited growth, off the film's composition, with solid C favoured; a dose converts or removes nearly all of the main solid within reach, so the amounts may depend on that assumed depth; the co-reactant by itself, from the clean face, goes on depositing its own metal"}, "°C": [100, 150, 200, 250, 300, 350, 400], "Ni in a cycle": [0, 5.7, 18, 22, 32, 40, 50], "Al in a cycle": [0, 6.4, 90, 780, 420, 3100, 10000], "Ni from the precursor alone": [0, 0.0065, 0.22, 0.39, 0.94, 7.4, 15], "atoms from Al(C2H5)3 alone, in one dose after a long exposure of the clean face": [0.1, 4.1, 3.4, 52, 41, 25, 110], "atoms a nm² in a cycle with longer doses of Al(C2H5)3": {"175 °C": {"times as long": [1, 10, 100], "Ni": [12, 19, 20], "Al": [23, 200, 1600]}}, "still_changing_in_the_last_cycle": "275 °C", "at_125_°C_where_the_cycles_give_no_growth": {"left_on_each_nm2": {"NiCl2*": 5.1, "AlCl3*": 3.4, "Ni*": 3.1}}}, "r²SCAN+rVV10": {"outcomes": {"50 °C": "no growth of Ni2Al3, with solid AlCl3 favoured", "75 to 100 °C": "no growth of Ni2Al3", "125 °C": "no growth of Ni2Al3, with solid NiCl2 favoured", "150 °C": "no growth of Ni2Al3, with solid NiCl2 favoured; the co-reactant by itself, from the clean face, goes on depositing its own metal", "200 °C": "growth; a dose converts or removes nearly all of the main solid within reach, so the amounts may depend on that assumed depth; the deposit rises steeply with a longer dose of Al(C2H5)3, to several layers", "225 °C": "growth, off the film's composition; a dose converts or removes nearly all of the main solid within reach, so the amounts may depend on that assumed depth; the deposit rises steeply with a longer dose of Al(C2H5)3, to several layers", "250 to 275 °C": "the cycles deposit an excess of the co-reactant's metal, off the film's composition, with solid Al4C3 favoured; a dose converts or removes nearly all of the main solid within reach, so the amounts may depend on that assumed depth", "300 °C": "the cycles deposit an excess of the co-reactant's metal, off the film's composition, with solid C favoured; a dose converts or removes nearly all of the main solid within reach, so the amounts may depend on that assumed depth", "325 °C": "growth, off the film's composition, with solid C favoured; a dose converts or removes nearly all of the main solid within reach, so the amounts may depend on that assumed depth; the deposit rises steeply with a longer dose of Al(C2H5)3, to several layers", "350 to 375 °C": "the cycles deposit an excess of the co-reactant's metal, off the film's composition, with solid C favoured; a dose converts or removes nearly all of the main solid within reach, so the amounts may depend on that assumed depth", "400 °C": "the cycles deposit an excess of the co-reactant's metal, off the film's composition, with solid C favoured; a dose converts or removes nearly all of the main solid within reach, so the amounts may depend on that assumed depth; the co-reactant by itself, from the clean face, goes on depositing its own metal", "425 to 650 °C": "unlimited growth, off the film's composition, with solid C favoured; a dose converts or removes nearly all of the main solid within reach, so the amounts may depend on that assumed depth; the co-reactant by itself, from the clean face, goes on depositing its own metal"}, "°C": [100, 150, 200, 250, 300, 350, 400], "Ni in a cycle": [0, 0.007, 6.3, 14, 17, 22, 29], "Al in a cycle": [0, 0, 70, 100, 95, 540], "Ni from the precursor alone": [0, 0, -0.029, -0.013, 0.01, 0, 0], "atoms from Al(C2H5)3 alone, in one dose after a long exposure of the clean face": [0, 0.26, 0.098, 1.5, 1.1, 3.2], "atoms a nm² in a cycle with longer doses of Al(C2H5)3": {"200 °C": {"times as long": [1, 10, 100], "Ni": [6.3, 12, 14], "Al": [56, 480]}, "225 °C, where a longer dose's amounts are still changing": {"times as long": [1, 10, 100], "Ni": [11, 14, 14], "Al": [24, 210, 250]}, "325 °C": {"times as long": [1, 10, 100], "Ni": [20, 24, 25], "Al": [58, 230, 840]}}, "still_changing_in_the_last_cycle": "250 to 275 °C", "at_150_°C_where_the_cycles_give_no_growth": {"left_on_each_nm2": {"NiCl2*": 4.8, "AlCl3*": 1.9, "Al(C2H5)3Cl*": 0.86, "Ni*": 0.083}, "most_limiting_step": "The face is still slowly filling with Cl, of which the doses remove less than they bring."}}, "optB88-vdW": {"outcomes": {"50 °C": "no growth of Ni2Al3, with solid AlCl3 favoured", "75 to 100 °C": "no growth of Ni2Al3", "125 °C": "no growth of Ni2Al3; the co-reactant by itself, from the clean face, goes on depositing its own metal", "175 °C": "growth; a dose converts or removes nearly all of the main solid within reach, so the amounts may depend on that assumed depth; the deposit rises steeply with a longer dose of Al(C2H5)3, to several layers", "200 to 225 °C": "the cycles deposit an excess of the co-reactant's metal, off the film's composition; a dose converts or removes nearly all of the main solid within reach, so the amounts may depend on that assumed depth; the co-reactant by itself, from the clean face, goes on depositing its own metal", "250 to 275 °C": "the cycles deposit an excess of the co-reactant's metal, off the film's composition, with solid Al4C3 favoured; a dose converts or removes nearly all of the main solid within reach, so the amounts may depend on that assumed depth; the co-reactant by itself, from the clean face, goes on depositing its own metal", "300 °C": "the cycles deposit an excess of the co-reactant's metal, off the film's composition, with solid C favoured; a dose converts or removes nearly all of the main solid within reach, so the amounts may depend on that assumed depth; the co-reactant by itself, from the clean face, goes on depositing its own metal", "325 to 650 °C": "unlimited growth, off the film's composition, with solid C favoured; a dose converts or removes nearly all of the main solid within reach, so the amounts may depend on that assumed depth; the co-reactant by itself, from the clean face, goes on depositing its own metal"}, "°C": [100, 150, 200, 250, 300, 350, 400], "Ni in a cycle": [0, 5.1, 16, 20, 30, 32, 34], "Al in a cycle": [0, 5.3, 79, 840, 890, 5200, 11000], "Ni from the precursor alone": [0, -0.028, 0.057, 0.1, 0.33, 2.3], "atoms from Al(C2H5)3 alone, in one dose after a long exposure of the clean face": [0.082, 3.7, 6.3, 89, 40, 54, 230], "atoms a nm² in a cycle with longer doses of Al(C2H5)3": {"175 °C": {"times as long": [1, 10, 100], "Ni": [12, 17, 18], "Al": [19, 180, 1700]}}, "still_changing_in_the_last_cycle": "125 and 275 °C", "at_125_°C_where_the_cycles_give_no_growth": {"left_on_each_nm2": {"NiCl2*": 5.1, "Ni*": 4.2, "AlCl3*": 3.4}}}, "RPBE": {"outcomes": {"50 °C": "no growth of Ni2Al3, with solid AlCl3 favoured", "75 to 100 °C": "no growth of Ni2Al3", "125 to 150 °C": "no growth of Ni2Al3; the co-reactant by itself, from the clean face, goes on depositing its own metal", "175 °C": "growth; the deposit rises steeply with a longer dose of Al(C2H5)3, to several layers", "200 °C": "growth, off the film's composition; a dose converts or removes nearly all of the main solid within reach, so the amounts may depend on that assumed depth; the deposit rises steeply with a longer dose of Al(C2H5)3, to several layers", "225 °C": "the cycles deposit an excess of the co-reactant's metal, off the film's composition; a dose converts or removes nearly all of the main solid within reach, so the amounts may depend on that assumed depth; the co-reactant by itself, from the clean face, goes on depositing its own metal", "250 to 275 °C": "no growth of Ni2Al3; the co-reactant by itself, from the clean face, goes on depositing its own metal", "300 °C": "no growth of Ni2Al3, with solid C favoured; the co-reactant by itself, from the clean face, goes on depositing its own metal", "325 to 450 °C": "no growth of Ni2Al3; the co-reactant by itself, from the clean face, goes on depositing its own metal", "475 °C": "unlimited growth, off the film's composition, with solid C favoured; a dose converts or removes nearly all of the main solid within reach, so the amounts may depend on that assumed depth; the co-reactant by itself, from the clean face, goes on depositing its own metal", "500 to 650 °C": "the cycles deposit an excess of the co-reactant's metal, off the film's composition, with solid C favoured; a dose converts or removes nearly all of the main solid within reach, so the amounts may depend on that assumed depth; the co-reactant by itself, from the clean face, goes on depositing its own metal"}, "°C": [100, 150, 200, 250, 300, 350, 400], "Ni in a cycle": [0, 0, 12, 0, 0, 0, 0.0071], "Al in a cycle": [-0.0051, 0, 27, 0, 0, 0, 0], "Ni from the precursor alone": [-0.011, 0, 0, 0, 0, 0, 0], "atoms from Al(C2H5)3 alone, in one dose after a long exposure of the clean face": [0, 1.1, 2.8, 27, 1.6, 0.35, 0.98], "atoms a nm² in a cycle with longer doses of Al(C2H5)3": {"175 °C": {"times as long": [1, 10, 100], "Ni": [5.4, 16, 19], "Al": [6.1, 52, 390]}, "200 °C, where a longer dose's amounts are still changing": {"times as long": [1, 10, 100], "Ni": [12, 19, 20], "Al": [27, 210, 700]}}, "still_changing_in_the_last_cycle": "125 °C", "at_150_°C_where_the_cycles_give_no_growth": {"left_on_each_nm2": {"Ni*": 12, "NiCl2*": 4.4, "AlCl3*": 1.3}, "most_limiting_step": "Al* + Cl* → AlCl*, in the dose and purge of Al(C2H5)3. Its barrier on the bare face is 0.81 eV. Made ten times faster both ways, it raises the growth a few cycles later from 0.00056 to 0.0033, the most of 6 tried that pile up no residue. Over the last 20 of 200 more cycles the mean growth is 0.001 with that haste, and 0.00026 without."}}, "rev-vdW-DF2, if every adsorbate crowds every other": {"50 °C": "no growth of Ni2Al3, with solid AlCl3 favoured", "75 to 175 °C": "no growth of Ni2Al3", "200 to 300 °C": "unlimited growth, off the film's composition, with solid NiCl2 favoured; the co-reactant by itself, from the clean face, goes on depositing its own metal", "325 to 375 °C": "unlimited growth, off the film's composition", "400 to 575 °C": "unlimited growth, off the film's composition; the co-reactant by itself, from the clean face, goes on depositing its own metal", "600 to 650 °C": "unlimited growth, off the film's composition, with solid C favoured; a dose converts or removes nearly all of the main solid within reach, so the amounts may depend on that assumed depth; the co-reactant by itself, from the clean face, goes on depositing its own metal"}, "rev-vdW-DF2, if a metal atom can join or leave the film with one halogen, as at a kink": {"50 °C": "no growth of Ni2Al3, with solid AlCl3 favoured", "75 to 100 °C": "no growth of Ni2Al3", "125 °C": "no growth of Ni2Al3; the co-reactant by itself, from the clean face, goes on depositing its own metal", "150 °C": "growth; the co-reactant by itself, from the clean face, goes on depositing its own metal", "175 °C": "growth; a dose converts or removes nearly all of the main solid within reach, so the amounts may depend on that assumed depth; the deposit rises steeply with a longer dose of Al(C2H5)3, to several layers", "200 °C": "the cycles deposit an excess of the co-reactant's metal, off the film's composition; a dose converts or removes nearly all of the main solid within reach, so the amounts may depend on that assumed depth", "225 °C": "the cycles deposit an excess of the co-reactant's metal, off the film's composition; a dose converts or removes nearly all of the main solid within reach, so the amounts may depend on that assumed depth; the co-reactant by itself, from the clean face, goes on depositing its own metal", "250 °C": "the cycles deposit an excess of the co-reactant's metal, off the film's composition, with solid Al4C3 favoured; a dose converts or removes nearly all of the main solid within reach, so the amounts may depend on that assumed depth; the co-reactant by itself, from the clean face, goes on depositing its own metal", "275 °C": "unlimited growth, off the film's composition, with solid NiCl2 favoured; a dose converts or removes nearly all of the main solid within reach, so the amounts may depend on that assumed depth; the co-reactant by itself, from the clean face, goes on depositing its own metal", "300 to 650 °C": "unlimited growth, off the film's composition, with solid C favoured; a dose converts or removes nearly all of the main solid within reach, so the amounts may depend on that assumed depth; the co-reactant by itself, from the clean face, goes on depositing its own metal"}}, "one_simulated_cycle": {"about": "Cycle 100 of rev-vdW-DF2's simulation at 175 °C, on each nm². Only the largest amounts are given.", "doses": [{"dose": "NiCl2", "gases_given_off_less_taken_up": {"[NiCl2]2(g)": -5.4, "AlCl3(g)": 2.0, "C2H2(g)": 1.1, "NiCl2(g)": -0.7, "C2H4(g)": 0.7, "H2(g)": 0.2}, "left_after_its_purge": {"NiCl2*": 3.5, "AlCl3*": 3.4, "Ni*": 1.8, "CH2C*": 0.094, "Cl*": 0.084}, "change_in_solids": {"NiAl(s)": 6.9, "NiAl3(s)": -1.7, "Ni2Al3(s)": -1.6, "Ni5Al3(s)": 0.89}}, {"dose": "Al(C2H5)3", "gases_given_off_less_taken_up": {"C2H4(g)": 89, "H2(g)": 46, "Al(C2H5)3(g)": -41, "Al(C2H5)2Cl(g)": 14, "C2H6(g)": 1.6}, "left_after_its_purge": {"Al*": 5.0, "C2H2*": 0.91, "C2H4*": 0.7, "CH3C*": 0.24, "H*": 0.21, "CH2C*": 0.07}, "change_in_solids": {"NiAl(s)": -6.9, "NiAl3(s)": 5.5, "Ni2Al3(s)": 5.5, "Ni5Al3(s)": -0.89, "Ni3Al4(s)": 0.057}}]}, "simulated_window_up_to_400_°C": {"rev-vdW-DF2": "none", "r²SCAN+rVV10": "none", "optB88-vdW": "none", "RPBE": "none", "agreement": "No functional has one.", "rev-vdW-DF2, if every adsorbate crowds every other": "none", "rev-vdW-DF2, if a metal atom can join or leave the film with one halogen, as at a kink": "none", "solids_within_a_cycle": "At 175 °C rev-vdW-DF2 favours solid C after Al(C2H5)3, by 0.48 eV an atom. The model keeps such atoms on top, for another dose to remove, so a real film may be less pure, or that solid."}}